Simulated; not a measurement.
{"formula": "NiP3O9", "space_group": "Pbcm", "property": "orbital make-up of the electronic states", "method": {"name": "r²SCAN+U (U = 2.4 eV on Ni), with Löwdin's projections of the states", "program": "our DFT code", "known_error": "In our tests on eleven compounds of Cr to Ni, VASP's U, which acts on other orbitals than our DFT code's, gave the d states 1 to 9 points more of the valence edge, in one made the lowest empty state another band's, and moved the d states' centre up by up to 0.4 eV and the anion's p down by up to 0.6 in the five where those were compared, while another choice of orbitals often changes a share by 10 to 60% of itself."}, "notes": ["Our DFT code projects the states on free atoms' orbitals, made orthogonal by Löwdin's method, and our own script averages over energy, so counts and shares are approximate.", "A shell's centre is the mean energy of the middle 80% of its filled states, over all its element's atoms, and its marks are the means around their 10% and 90% points. Its count includes its share of the bonds, so a formally empty shell has one too.", "Energies are from the valence-band top, and states are counted down to −12 eV. A shell may have gaps between its marks, so its centre is a mean and needn't be a level. Weight in a distant band can pull a mark far out, and the centre too.", "The U lowers the filled states of the shell that it acts on and raises the empty ones, so these figures depend on its size.", "The shares of the highest filled and the lowest empty state are means over any states that are degenerate with them. Those within 0.3 eV can differ, since a flatter band nearby can outweigh that state.", "The rest of the states lies in shells that aren't named, such as most elements' outer s, or in no orbital, as between the atoms. Most metals' empty p shells aren't projected on, so their neighbours' counts and shares take in part of that weight.", "The remaining notes are on the crystal's structure and ground state.", "In our tests on oxides, the gap in r²SCAN with a U missed measured ones by 0.5 eV on average, and was about as often too wide as too narrow.", "r²SCAN+U can choose the wrong magnetic order, or give one to a crystal that really has none."], "caution": "Some of these results are doubtful; see the notes after them.", "values": {"filled_shells": {"Ni 3d": {"electrons_per_atom": 8.0, "centre_eV": -3.17, "lower_mark_eV": -5.7, "upper_mark_eV": -0.9}, "P 3p": {"electrons_per_atom": 1.1, "centre_eV": -6.05, "lower_mark_eV": -10.5, "upper_mark_eV": -1.8}, "O 2p": {"electrons_per_atom": 5.0, "centre_eV": -3.29, "lower_mark_eV": -7.7, "upper_mark_eV": -0.7}}, "shares_within_0.3_eV_of_the_valence_band_top_percent": {"O 2p": 76, "Ni 3d": 19, "P 3p": 1, "the rest": 3}, "shares_within_0.3_eV_of_the_conduction_band_bottom_percent": {"O 2p": 52, "Ni 3d": 41, "P 3p": 2, "the rest": 6}, "shares_of_the_highest_filled_state_percent": {"O 2p": 78, "Ni 3d": 19, "P 3p": 1, "the rest": 2}, "shares_of_the_lowest_empty_state_percent": {"O 2p": 51, "Ni 3d": 41, "P 3p": 2, "the rest": 6}}, "structure": {"cell": {"a": 4.932, "b": 11.71, "c": 12.825}, "sites": [["Ni", "4a", 0, 0, 0], ["P", "4c", 0.2241, 0.25, 0], ["P", "8e", 0.5089, 0.5832, 0.1334], ["O", "4d", 0.3936, 0.1004, 0.25], ["O", "8e", 0.0662, 0.152, 0.5437], ["O", "8e", 0.2142, 0.5605, 0.1283], ["O", "8e", 0.3113, 0.5053, 0.5829], ["O", "8e", 0.4242, 0.2073, 0.0884]], "relaxed_in": "r²SCAN+U (U = 2.4 eV on Ni)", "starting_structure": "a calculated one from the Alexandria database"}, "ground_state": {"method": "r²SCAN+U", "program": "our DFT code", "energy_above_hull_meV_per_atom": 56, "magnetic_order": "antiferromagnetic"}, "notes_on_the_results": {"notes": ["What a shell has below the lowest energy that is counted, as in the 2s bands of N, O and F, is left out, so its count can be short. That limit may run through a band here, so the marks and centres of P 3p may depend on it.", "The remaining notes are on the crystal's structure and ground state.", "The electrons with a U may settle in several states, and this is the lowest that a search found in this cell."]}, "run_times": {"this_property": ["Our DFT code, r²SCAN+U single point with density of states (104 atoms, 3×3×3 k-mesh, 150-point k-mesh for the density of states, spin-polarised): 13 min on 16 vCPUs (AMD EPYC)."]}}